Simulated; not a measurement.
{"formula": "K6CaI8", "space_group": "Fm-3m", "property": "band gap", "method": {"name": "HSE06, without phonons or spin–orbit coupling, but for the values that name the coupling", "program": "dft"}, "notes": ["The change that spin–orbit coupling makes to the gap is from HSE06 made self-consistent with it."], "values": {"band_gap_eV": 5.13, "gap_type": "direct", "valence_top_at": "Γ", "conduction_bottom_at": "Γ", "least_direct_gap_eV": 5.13, "band_gap_with_spin_orbit_eV": 4.79, "least_direct_gap_with_spin_orbit_eV": 4.79}, "structure": {"cell": {"a": 13.918}, "sites": [["K", "24d", 0, 0.25, 0.25], ["Ca", "4a", 0, 0, 0], ["I", "8c", 0.25, 0.25, 0.25], ["I", "24e", 0.2274, 0, 0]], "relaxed_in": "r²SCAN+rVV10", "starting_structure": "a guess, made by putting other elements into another crystal's structure, and relaxing or resizing it with learned potentials"}, "ground_state": {"method": "r²SCAN+rVV10", "program": "dft", "energy_above_hull_meV_per_atom": 10, "band_gap_eV": 4.68, "band_gap_with_spin_orbit_eV": 4.36, "magnetic_order": "none"}, "notes_on_the_results": {"on_the_method": {"known_error": "In our tests on ten ionic halides to which it gave 4 to 6 eV, HSE06 was 1.1 to 2.6 eV narrower than the measured band gap."}}, "run_times": {"this_property": ["HSE06 single point with band energies (15 atoms, 2×2×2 k-mesh, bands at 1 k-point): 14 s on 16 vCPUs (Intel Xeon).", "HSE06 single point (15 atoms, 2×2×2 k-mesh): 10 s on 16 vCPUs (Intel Xeon).", "HSE06+SOC single point (15 atoms, 2×2×2 k-mesh): 46 s on 32 vCPUs (Intel Xeon).", "Together these used 31 vCPU-minutes."]}}